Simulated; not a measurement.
{"formula": "La2Bi2O7", "space_group": "P2_1", "property": "refractive index and optical absorption", "method": {"name": "r²SCAN by independent particles, moved to HSE06's gap, without excitons, local fields, phonons or spin–orbit coupling", "program": "dft", "known_error": "In our tests on 54 crystals with direct gaps over 1.2 eV, it missed the refractive index measured below the gap by 3% on average, while Abbe numbers were about a quarter too high, and absorption near the edge was often only half the measured."}, "notes": ["If p, d or f levels of Bi form a band edge, spin–orbit coupling mixes them, which can brighten a weak or forbidden transition, though not one that parity forbids, and can shrink the spread between polarisations. r²SCAN misplaces the f levels of La, so the transitions from or to them are unreliable.", "The onsets share the error of HSE06's gap. In our tests on 150 semiconductors to which it gave 1 to 4 eV, HSE06 missed the measured gap by 0.3 eV on average, and was up to about 1 eV too narrow in ionic ones."], "caution": "Some of these results are doubtful; see the notes after them.", "structure": {"cell": {"a": 8.187, "b": 6.012, "c": 14.307, "beta": 101.31}, "sites": [["La", "2a", 0.1388, 0, 0.0655], ["La", "2a", 0.2666, 0.4457, 0.4363], ["La", "2a", 0.2747, 0.942, 0.6107], ["La", "2a", 0.3407, 0.4552, 0.8885], ["Bi", "2a", 0.0222, 0.4384, 0.6202], ["Bi", "2a", 0.0663, 0.9346, 0.8162], ["Bi", "2a", 0.4276, 0.4577, 0.1753], ["Bi", "2a", 0.4497, 0.9637, 0.344], ["O", "2a", -0.0118, 0.0496, 0.6799], ["O", "2a", 0.0672, 0.213, 0.9081], ["O", "2a", 0.0751, 0.6885, 0.5176], ["O", "2a", 0.1393, 0.7339, 0.9403], ["O", "2a", 0.1075, 0.6277, 0.7564], ["O", "2a", 0.1817, 0.3302, 0.1694], ["O", "2a", 0.2281, 0.0544, 0.4305], ["O", "2a", 0.3063, 0.3314, 0.6025], ["O", "2a", 0.3127, 0.0778, 0.8085], ["O", "2a", 0.3797, 0.7828, 0.13], ["O", "2a", 0.4154, 0.2758, 0.0492], ["O", "2a", 0.4278, 0.5491, 0.3165], ["O", "2a", 0.4546, 0.7053, 0.5422], ["O", "2a", 0.4444, 0.6759, 0.7569]], "relaxed_in": "r²SCAN", "starting_structure": "a calculated one from the Materials Project"}, "values": {"refractive_index_at_long_wavelengths": 2.32, "electronic_permittivity": 5.38, "refractive_index_at_589_nm": 2.26, "refractive_index_at_589_nm_by_polarisation": {"along b": 2.15, "nearly perpendicular to the ab plane": 2.3, "at 3° from a": 2.32}, "birefringence_at_long_wavelengths": 0.15, "birefringence_at_589_nm": 0.167, "abbe_number": null, "onset_of_direct_absorption_at_1_per_μm_eV": 1.45, "onset_above_band_gap_eV": 0.01, "onset_of_direct_absorption_at_10_per_μm_eV": 3.28, "direct_absorption_at_589_nm_per_μm": 4.0, "efficiency_of_an_ideal_solar_cell_0.5_μm_thick_by_direct_absorption_percent": 31.8}, "ground_state": {"method": "r²SCAN", "program": "dft", "energy_above_hull_meV_per_atom": 61, "magnetic_order": "none"}, "notes_on_the_results": {"notes": ["Every transition is moved up by 0.59 eV, which makes the least direct gap 1.44 eV, as in HSE06. That is also its band gap.", "The transition across r²SCAN's least direct gap, at Γ, is weak: its Kane energy 2|p|²/m is 0.15 eV, as a mean over polarisations. No transition at that point up to 3.0 eV higher has a mean Kane energy of 1 eV.", "Some polarisation reaches 1 per μm at 1.44 eV, and at 1.67 eV all of them do, a spread of 0.23 eV. The first polarisation lies perpendicular to the ab plane and the last at 4° from a, 86° apart.", "Up to 8 eV, the mean ε₂, smoothed by 0.1 eV, has peaks of 1.5 at 1.8 eV, 2.5 at 4.6 eV and 6.8 at 6.6 eV.", "Light of 589 nm lies above the direct gap, so the index there is the real part of a complex one, which we haven't tested and which can change fast with the wavelength. The mean index rises by 0.0204 from 656 to 486 nm, for an Abbe number of 61.9, which doesn't count, since the crystal absorbs at or near those wavelengths.", "Sunlight (AM1.5G) offers 31.3 mA/cm² above the band gap of 1.44 eV, of which a film 500 nm thick on a mirror, with no reflection at its front, absorbs 30.3. With only the radiative loss of a perfect absorber with that gap, a film's efficiency would be 31.8%.", "The remaining notes are on the crystal's structure and ground state.", "The crystal's relaxation moved far from the starting structure.", "The ground state's band edges weren't searched for again with spin–orbit coupling, so its gap with that may be too wide.", "At its size, the gap in r²SCAN is typically 20 to 40% too narrow, by our tests, and can be under half the real one."]}, "run_times": {"this_property": ["HSE06 single point with band energies (44 atoms, 18 k-points, bands at 6 k-points): 66 s on 32 vCPUs (AMD EPYC).", "r²SCAN single point with independent-particle optics (44 atoms, 48 k-points, 24-point k-mesh for the optics, 426 bands, k·p interpolation between the k-points): 2.0 min on 16 vCPUs (AMD EPYC).", "r²SCAN single point with independent-particle optics (44 atoms, 48 k-points, 1 k-point for the optics, 154 empty bands): 1.8 min on 16 vCPUs (AMD EPYC).", "Together these used 96 vCPU-minutes."]}}